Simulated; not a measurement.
{"formula": "Sc11Ir4Ga9", "space_group": "Cmmm", "property": "orbital make-up of the electronic states", "method": {"name": "r²SCAN, with Löwdin's projections of the states", "program": "our DFT code", "known_error": "In our tests on 61 crystals, our DFT code and VASP agreed within 0.05 eV on a centre and 1 point on a share nine times in ten, but another choice of orbitals often changes a share by 10 to 60% of itself, and typically moves a centre by 0.1 eV, or by 0.3 for an early metal's d and 0.7 for a metal's p."}, "notes": ["Our DFT code projects the states on free atoms' orbitals, made orthogonal by Löwdin's method, and our own script averages over energy, so counts and shares are approximate.", "A shell's centre is the mean energy of the middle 80% of its filled states, over all its element's atoms, and its marks are the means around their 10% and 90% points. Its count includes its share of the bonds, so a formally empty shell has one too.", "Energies are from the Fermi level, and states are counted down to −12 eV, or −17 for Sc 3d, Ga 4s and Ga 4p. A shell may have gaps between its marks, so its centre is a mean and needn't be a level. Weight in a distant band can pull a mark far out, and the centre too.", "Densities of states are of both spins, and are converged to about 5%, except beside narrow peaks and in dips. Those at the Fermi level are averaged over about 0.1 eV, so beside a steep edge they take in its tail.", "The rest of the states lies in shells that aren't named, such as most elements' outer s, or in no orbital, as between the atoms. Most metals' empty p shells aren't projected on, so their neighbours' counts and shares take in part of that weight.", "The d shell of Sc is wide enough to take in part of the neighbours' states, so its weight in the filled states and at the Fermi level can be too high.", "These states are calculated without spin–orbit coupling, which would split Ir 5d."], "structure": {"cell": {"a": 13.391, "b": 20.136, "c": 3.258}, "sites": [["Sc", "2a", 0, 0, 0], ["Sc", "4g", 0.3044, 0, 0], ["Sc", "4i", 0, 0.1627, 0], ["Sc", "4i", 0, 0.3725, 0], ["Sc", "8p", 0.2346, 0.1739, 0], ["Ir", "8q", 0.1585, 0.3964, 0.5], ["Ga", "2c", 0.5, 0, 0.5], ["Ga", "8q", 0.1024, 0.2654, 0.5], ["Ga", "8q", 0.1434, 0.0708, 0.5]], "relaxed_in": "r²SCAN", "starting_structure": "a calculated one from the Alexandria database"}, "values": {"filled_shells": {"Sc 3d": {"electrons_per_atom": 1.9, "centre_eV": -2.11, "lower_mark_eV": -5.2, "upper_mark_eV": -0.3}, "Ir 5d": {"electrons_per_atom": 8.0, "centre_eV": -2.93, "lower_mark_eV": -4.2, "upper_mark_eV": -1.4}, "Ga 4s": {"electrons_per_atom": 1.2, "centre_eV": -6.56, "lower_mark_eV": -8.5, "upper_mark_eV": -2.8}, "Ga 4p": {"electrons_per_atom": 2.4, "centre_eV": -2.6, "lower_mark_eV": -6.0, "upper_mark_eV": -0.6}}, "states_at_the_fermi_level_per_eV_per_atom": 0.45, "mean_states_per_eV_per_atom_in_ranges_from_the_fermi_level": {"−1.5 to 0 eV": 0.59, "−0.3 to 0 eV": 0.46, "0 to 0.3 eV": 0.46, "0 to 1.5 eV": 0.55}, "shares_at_the_fermi_level_percent": {"Sc 3d": 60, "Ga 4p": 22, "Ir 5d": 9, "Ga 4s": 2, "the rest": 7}, "states_at_the_fermi_level_per_eV_per_atom_of_its_element": {"Sc 3d": 0.6, "Ir 5d": 0.24, "Ga 4s": 0.02, "Ga 4p": 0.27}}, "ground_state": {"method": "r²SCAN", "program": "our DFT code", "energy_above_hull_meV_per_atom": 37, "magnetic_order": "none"}, "notes_on_the_results": {"notes": ["Within 1.5 eV of the Fermi level the density of states, per eV and atom and averaged over about 0.1 eV, is highest (0.68) at +1.45 eV. Within 1.5 eV of the Fermi level it is lowest (0.43) at +0.10 eV."]}, "run_times": {"this_property": ["Our DFT code, r²SCAN single point with density of states (24 atoms, 176 k-points, 720-point k-mesh for the density of states): 58 s on 16 vCPUs (AMD EPYC)."]}}